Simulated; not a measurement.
{"formula": "Ba2Ag2TeSeF2", "space_group": "P4mm", "property": "infrared spectrum", "method": {"name": "r²SCAN, from the harmonic vibrations at Γ and the Born charges", "program": "dft", "known_error": "In our tests of r²SCAN on 200 measured infrared and Raman lines of 41 crystals, half of the frequencies were within 1.6% and nine in ten within 7%, soft ones worst, but no intensity was compared with a measurement."}, "notes": ["By symmetry, the optical modes are 2B1, seen in Raman spectra alone; and 5A1 + 7E, seen in both Raman and infrared spectra.", "Only a few kinds of bond are examined in naming a mode's motion, so it may also stretch others.", "The lines are at their harmonic, transverse frequencies. Stability away from Γ wasn't calculated. Intensities are areas, averaged over directions and for a mole of the formula as it's written. A relative one has the largest as 100, and is null where symmetry forbids the line. Brackets give the direction of the field that is absorbed. Only the main shares of the kinetic energy are given.", "The values leave out spin–orbit coupling.", "The remaining notes are on the crystal's structure and ground state.", "r²SCAN puts Cu's and Ag's filled d levels too high, so such a compound's gap is typically 0.6 to 1.1 eV too narrow, and can close.", "With spin–orbit coupling a gap in r²SCAN is usually too narrow, so it needn't be nearer the real one than the gap without."], "caution": "Some of these results are doubtful; see the notes after them.", "values": {"infrared_active_lines": 12, "strongest_line_cm-1": 255, "its_intensity_km_per_mol": 588, "total_intensity_km_per_mol": 1823, "highest_polar_longitudinal_frequency_cm-1": 325, "lines": [{"frequency_cm-1": 40, "symmetry": "E (⊥ c)", "relative_intensity": 0, "raman_active": true, "kinetic_energy": "Ag 71%"}, {"frequency_cm-1": 52, "symmetry": "E (⊥ c)", "relative_intensity": 0, "raman_active": true, "kinetic_energy": "Ag 55%, Ba 32%"}, {"frequency_cm-1": 70, "symmetry": "B1", "relative_intensity": null, "raman_active": true, "kinetic_energy": "Ag 100%"}, {"frequency_cm-1": 70, "symmetry": "A1 (∥ c)", "relative_intensity": 9, "raman_active": true, "kinetic_energy": "Ba 55%, Ag 25%"}, {"frequency_cm-1": 85, "symmetry": "E (⊥ c)", "relative_intensity": 2, "raman_active": true, "kinetic_energy": "Ba 79%, Ag 17%"}, {"frequency_cm-1": 95, "symmetry": "E (⊥ c)", "relative_intensity": 63, "raman_active": true, "kinetic_energy": "Se 43%, Te 28%, Ba 20%"}, {"frequency_cm-1": 110, "symmetry": "A1 (∥ c)", "relative_intensity": 10, "raman_active": true, "kinetic_energy": "Te 42%, Ba 34%, Ag 22%"}, {"frequency_cm-1": 116, "symmetry": "A1 (∥ c)", "relative_intensity": 17, "raman_active": true, "kinetic_energy": "Se 37%, Ba 35%, Ag 23%", "motion": "stretches Ag–Se"}, {"frequency_cm-1": 122, "symmetry": "E (⊥ c)", "relative_intensity": 2, "raman_active": true, "kinetic_energy": "Se 34%, Te 33%, Ag 21%"}, {"frequency_cm-1": 144, "symmetry": "A1 (∥ c)", "relative_intensity": 3, "raman_active": true, "kinetic_energy": "Se 42%, Ba 31%, Te 26%"}, {"frequency_cm-1": 195, "symmetry": "E (⊥ c)", "relative_intensity": 98, "raman_active": true, "kinetic_energy": "F 89%", "motion": "stretches Ba–F"}, {"frequency_cm-1": 201, "symmetry": "B1", "relative_intensity": null, "raman_active": true, "kinetic_energy": "F 100%", "motion": "stretches Ba–F"}, {"frequency_cm-1": 238, "symmetry": "E (⊥ c)", "relative_intensity": 6, "raman_active": true, "kinetic_energy": "F 98%", "motion": "stretches Ba–F"}, {"frequency_cm-1": 255, "symmetry": "A1 (∥ c)", "relative_intensity": 100, "raman_active": true, "kinetic_energy": "F 88%", "motion": "stretches Ba–F"}]}, "structure": {"cell": {"a": 4.449, "c": 9.616}, "sites": [["Ag", "2c", 0.5, 0, 0], ["Ba", "1a", 0, 0, 0.3269], ["Ba", "1b", 0.5, 0.5, 0.6307], ["Te", "1a", 0, 0, 0.8102], ["Se", "1b", 0.5, 0.5, 0.1773], ["F", "2c", 0.5, 0, 0.4818]], "relaxed_in": "r²SCAN", "starting_structure": "a calculated one from the Open Quantum Materials Database"}, "ground_state": {"method": "r²SCAN", "program": "dft", "energy_above_hull_meV_per_atom": 4, "magnetic_order": "none"}, "notes_on_the_results": {"notes": ["The second strongest line, at 195 cm⁻¹, is 98% as strong as the strongest, so a small error could make them change places.", "The Born charges, as means over directions and each element's atoms, are 1.00 for Ag, 3.00 for Ba, −2.04 for Te, −2.36 for Se and −1.81 for F. A line's dipole needn't follow from the mean Born charges, since their principal values run from 0.56 to 1.33 for Ag, from −2.32 to −1.47 for Te, from −2.71 to −1.66 for Se and from −2.41 to −1.46 for F."]}, "run_times": {"this_property": ["r²SCAN DFPT Γ-point phonons, permittivity and Born charges with their ground state (8 atoms, 72 k-points, 200-point k-mesh for the density and further k-points of its own for the field's response): 41 s on 16 vCPUs (AMD EPYC)."]}}